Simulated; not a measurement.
{"film": "amorphous In–Ga–Zn oxide (In:Ga:Zn = 4:1:1)", "defect": "one H in an oxygen vacancy", "method": "Plane-wave PAW DFT in VASP 6.6.1, with the potentials In_d, Ga_d_GW, Zn, O and H, at 450 eV, in a periodic amorphous cell of about 72 metal atoms, made self-consistent at the one k-point (¼, ¼, ¼). Each run begins with a rough one in PBEsol, which in a charged cell gives a BRMIX warning, as it starts from neutral atoms. Every run is a single point at a structure that r²SCAN relaxed in our DFT code, in a cell that a learned potential had quenched. A defect's structure is a minimum from a search about one site. It needn't be the lowest there, nor its charge the stable one. The cell has one defect for about 100 O, and a uniform background cancels any charge. Its O are matched to the perfect film's by the least movement, which also names any vacant site, and a distance from the defect is from the nearest of that site and its H. r²SCAN and LAK are meta-GGAs, and HSE06 is a screened hybrid. A shift is a core electron's binding energy, as XPS sees it, less its element's mean in the perfect cell. An initial-state shift has no hole, and is that of the depth of r²SCAN's 1s level, for the metals too. A shift with the hole comes from the cost in total energy of taking an electron from one atom's O 1s, In 3d, Ga 2p or Zn 2p shell and out of the cell, while the valence electrons relax, without spin, and the atoms and the other core electrons are held. That cost less the 1s level's depth is set against its mean over eight O, or two atoms of that metal, drawn at random from the perfect cell, and the difference is added to the initial-state shift. A defect's cell is aligned with the perfect one on the levels of the half of the atoms that lie furthest from the defect. The atoms described are any hydroxyl's O, the nearest metal to any H on metal and, where electrons are trapped, the nearby metal or pair of metals whose spheres gain most s electrons in r²SCAN. Beside an H, those must also match the metals that hold the electrons in our DFT code. If that leaves no O or no metal, the most changed one is added, which is that within 4 Å whose 1s level the defect moves most, up or down. In, Ga and Zn count as bonded to O within 2.65, 2.35 and 2.5 Å, and to H within 2.45, 2.2 and 2.25, and H to O within 1.3.", "film's_making": "The film is modelled by 7 cubic, periodic and stoichiometric cells of 174 atoms, with no surface and no hydrogen of their own. A learned potential cooled each from a melt, at 10 K/ps from 1,900 to 700 K, at no pressure. 1 more of this film's cells was dropped for beginning to crystallise. r²SCAN relaxed the cells to zero pressure, though a cube keeps a shear stress of about 1 GPa, and aged them: it put a vacancy (neutral, and +2) or a proton at each O, or a hydride beside each metal atom, relaxed, undid that and relaxed again, and kept any form that was over 0.04 eV lower with no O–O or metal–metal bond. A wider search can still find lower ones. A sputtered or ALD film isn't made so, and its structure may differ.", "known_errors": "An initial-state shift can have the wrong sign beside a defect: in our first 450 or so defects, r²SCAN's hole added 0.4 to 1.0 eV at a hydroxyl, and took 0.3 to 1.0 eV from a metal with trapped electrons, 0.2 ± 0.1 from a hydride's metal and 0.1 ± 0.2 from an O beside a vacancy. Beside a charged defect that was alone, with no free carriers, the shifts would be roughly 0.2 eV higher for each positive charge and lower for each negative one, which can be 100% of them, and that isn't added. The few drawn atoms leave the zero of the shifts with a hole unsure by about 0.04 eV, or 8% of a shift of 0.5 eV. In five defects' cells, a cutoff of 600 eV or four k-points moved r²SCAN's shifts by at most 0.01 eV, or 2% of their mean size. Between gases, such shifts were within about 5% of those of PySCF with all electrons, though each metal had only two or three gases. No larger cell was tried, and no second code has repeated a film.", "lab_check": "Against hydroxyls' measured O 1s shifts in eight crystalline hydroxides and oxyhydroxides, r²SCAN's were 14% (0.16 eV) off on average, mostly too small, which passes our bar of 25%. LAK's and HSE06's were 12% off. In amorphous InGaZnO₄, ZnGa₂O₄ and ZnAl₂O₄, seven separations of O 1s from a metal's line, less the same in that metal's own oxide, were 92% (0.23 eV) off in r²SCAN, which misses that bar, though the sources themselves scatter by 0.1 to 0.3 eV. The shifts of metal–metal bonds in GaSe and InSe had the right sign and were 33% too small, but are too few for a test. No shift at a vacancy or a hydride was checked.", "series": "XPS shifts: single H atoms in oxygen vacancies in amorphous In–Ga–Zn oxide (In:Ga:Zn = 4:1:1)", "cell": {"name": "cell 4, site 133", "atoms_with_no_defect": "In48 Ga12 Zn12 O102", "side_Å": 13.05, "film's_density_g/cm³": 6.37}, "charge": "+1", "hydrogen_is": "H on metal", "metals_about_the_vacant_site_in_the_perfect_film": "In3Zn", "atoms_within_4_Å_of_the_defect_or_described_below,_by_their_numbers_in_this_cell,_xyz_in_Å": "the vacant site: -0.05 -0.11 -0.05; H 173: 0.00 0.00 0.00; Zn 65: -0.46 0.68 -1.73; In 33: -1.52 0.07 1.44; In 9: 1.47 1.32 0.70; In 16: 0.51 -1.93 -1.44; O 79: -1.37 -0.98 -2.07; O 100: 0.46 2.40 -0.83; O 91: 1.54 -0.23 -2.15; O 155: 0.08 1.31 2.42; O 170: 1.74 -2.35 0.32; O 147: -0.44 -1.48 2.54; O 74: -2.10 1.96 0.91; O 93: -2.98 -0.99 0.33; O 154: -0.92 -3.17 -0.29; O 112: 2.50 0.03 2.08; In 43: 0.33 -3.29 1.69; In 45: -2.74 -2.44 -1.06; In 2: 1.70 2.19 -2.54; O 162: -0.53 1.87 -3.27; O 137: 3.15 2.04 -0.87; In 44: 3.55 -1.32 0.89; In 10: 0.85 -0.31 3.82", "atoms": [{"line": "O 1s of atom 100", "is": "the most changed O within 4 Å", "neighbours_(and_how_many_O_each_metal_has)": "In at 2.11 Å (5 O), In at 2.12 Å (5 O), In at 2.13 Å (6 O), Zn at 2.15 Å (4 O)", "from_the_defect_Å": 2.58, "in_the_perfect_film": "In at 2.06 Å (5 O), In at 2.07 Å (6 O), In at 2.12 Å (5 O), Zn at 2.48 Å (5 O)", "moved_from_there_Å": 0.21, "initial-state_shift_in_r²SCAN_eV": 0.61, "of_which_the_change_from_the_perfect_film_eV": 0.43, "shift_with_the_hole_eV": {"r²SCAN": 0.4, "LAK": 0.41, "HSE06": 0.45}}, {"line": "Zn 2p of atom 65", "is": "the nearest metal to an H on metal", "neighbours": "O at 1.92, 1.95, 2.15 and 2.24 Å; H at 1.91 Å; nearest metal In at 2.76 Å", "from_the_defect_Å": 1.9, "in_the_perfect_film": "O at 1.90, 1.96, 1.96, 2.28 and 2.48 Å; nearest metal In at 2.70 Å", "moved_from_there_Å": 0.17, "initial-state_shift_in_r²SCAN_eV": 0.94, "of_which_the_change_from_the_perfect_film_eV": 0.43, "shift_with_the_hole_eV": {"r²SCAN": 0.66, "LAK": 0.69, "HSE06": 0.67}}], "other_atoms_within_4_Å": {"columns": "the atom (and its neighbours), its distance from the defect in Å, its initial-state shift in r²SCAN, and the change in that from the perfect film, in eV", "rows": ["In 33 (5 O and 1 H, was 6 O) 2.10 -0.40 0.40", "In 9 (5 O and 1 H, was 5 O) 2.10 0.54 0.34", "In 16 (5 O, was 6 O) 2.35 0.56 0.41", "O 79 (In3Zn) 2.57 0.19 0.35", "O 91 (In3Zn) 2.64 0.11 0.30", "O 155 (In4) 2.75 -0.28 0.04", "O 170 (In4) 2.88 0.49 0.12", "O 147 (In4) 2.96 0.23 0.17", "O 74 (In3) 3.02 -0.65 0.14", "O 93 (In3) 3.09 -0.28 0.13", "O 154 (In4) 3.18 0.20 0.12", "O 112 (In4) 3.25 0.51 0.07", "In 43 (6 O) 3.64 -0.10 0.04", "In 45 (5 O) 3.70 -0.30 0.10", "In 2 (6 O) 3.76 0.61 0.46", "O 162 (In3Zn) 3.80 0.33 -0.10", "O 137 (In3Zn, was In2Zn) 3.86 -0.20 0.25", "In 44 (5 O) 3.89 0.35 0.02", "In 10 (6 O) 3.92 -0.07 0.15"]}, "initial-state_shifts_in_r²SCAN_of_the_cell's_101_O": {"mean_change_from_the_perfect_film_of_the_12_within_4_Å_eV": 0.17, "greatest_eV": {"here": 0.81, "at_the_same_sites_in_the_perfect_film": 0.64}, "number_over_+0.8_eV": {"here": 1, "at_the_same_sites_in_the_perfect_film": 0}}, "rough_addition_to_the_shifts_beside_the_defect_if_it_were_alone,_with_no_background_or_free_carriers,_as_a_point_charge_in_the_film's_calculated_static_permittivity_eV": 0.18, "mean_seconds_for_one_hole_on_16_vCPUs,_with_the_last_two_starting_from_r²SCAN's_orbitals": {"the start in PBEsol": 242, "r²SCAN": 408, "LAK": 546, "HSE06": 2915}, "run_times": ["r²SCAN ground state, with core levels and field gradients, in VASP, 2 runs (174 atoms): 546 to 749 s each on 16 vCPUs (AMD EPYC).", "single points with a core hole in r²SCAN, then LAK, then HSE06, in VASP, 2 runs (174 atoms): 3,571 to 4,651 s each on 16 vCPUs (AMD EPYC).", "LAK ground state, with core levels and field gradients, in VASP (174 atoms): 726 s on 16 vCPUs (Intel Xeon).", "HSE06 ground state, with core levels and field gradients, in VASP (174 atoms): 3,183 s on 16 vCPUs (Intel Xeon)."]}